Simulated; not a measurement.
{"formula": "ScPuBr5", "space_group": "P2_1/m", "property": "band gap", "method": {"name": "HSE06, without phonons or spin–orbit coupling", "program": "dft", "known_error": "We have no test on such magnets, and in our tests on four magnetic dioxides of actinides HSE06 missed the measured gap by 0.3 eV on average."}, "notes": ["The least direct gap is taken within one spin.", "Spin–orbit coupling, which is left out, splits the 5f bands of plutonium, and may change this gap markedly.", "HSE06's band edges were sought on its k-mesh, at points where the ground state's bands lie at or near their edges, and where its own levels pointed to a narrower gap. So a place that symmetry doesn't fix is usually taken from those bands, and is only rough.", "HSE06 with spin–orbit coupling isn't set up here for magnets.", "Coordinates of k are in the reciprocal axes of the conventional cell.", "The remaining notes are on the crystal's structure and ground state.", "A partly filled 5f shell has several states in r²SCAN, and a calculation can end in one that is up to 0.1 eV per atom above the lowest, with another gap and another ranking of the magnetic orders.", "r²SCAN puts the filled 5f levels of plutonium too high and the empty ones too low, so the real gap may be much wider than r²SCAN's, as it was by 1.5 to 2 eV in our tests of three dioxides.", "The ground state's two gaps alone don't show whether spin–orbit coupling has inverted the bands.", "r²SCAN+rVV10 can choose the wrong magnetic order, or give one to a crystal that really has none."], "caution": "The crystal's structure or ground state is in some doubt; see the notes after the results.", "values": {"band_gap_eV": 0.4, "gap_type": "indirect, but nearly direct", "valence_top_at": "near k = (0.48, 0.1, 0.01)", "conduction_bottom_at": "zone-boundary point k = (0.5, 0, 0)", "least_direct_gap_eV": 0.41, "least_direct_gap_at": "zone-boundary point k = (0.5, 0, 0)", "band_gap_with_spin_orbit_eV": null}, "structure": {"cell": {"a": 7.658, "b": 3.944, "c": 13.074, "beta": 89.15}, "sites": [["Sc", "2e", 0.0789, 0.25, 0.1499], ["Pu", "2e", 0.5637, 0.25, 0.6602], ["Br", "2e", 0.1464, 0.25, 0.7895], ["Br", "2e", 0.1411, 0.25, 0.3582], ["Br", "2e", 0.4436, 0.25, 0.1674], ["Br", "2e", 0.6759, 0.25, 0.4332], ["Br", "2e", 0.8161, 0.25, 0.9845]], "relaxed_in": "r²SCAN+rVV10", "starting_structure": "a calculated one from the Alexandria database"}, "ground_state": {"method": "r²SCAN+rVV10", "program": "dft", "energy_above_hull_meV_per_atom": 29, "band_gap_eV": 0.14, "band_gap_with_spin_orbit_eV": 0.18, "magnetic_order": "ferromagnetic", "kind_of_order_is_decided_in_this_method": false}, "notes_on_the_results": {"notes": ["At their nearest, the two edges' k-points lie 0.15 Å⁻¹ apart.", "Both edges belong to the majority spin.", "The remaining notes are on the crystal's structure and ground state.", "The crystal's strongest bonds, judged by their lengths, formed layers before its relaxation, and now form a three-dimensional network.", "The ground state's moments on plutonium are the spins alone, without the orbital moments that spin–orbit coupling brings. The real moments on plutonium, and their order, may be quite different, or they may vanish.", "The magnetic order is undecided, since the lowest states are too close to rank with confidence."]}, "run_times": {"this_property": ["HSE06 single point with band energies, 3 runs (14 atoms, 30 k-points, spin-polarised): from 14 min (bands at 5 k-points) to 37 min (bands at 10 k-points) on 16 vCPUs, summing to 76 min.", "PBEsol+U single point, 2 runs (14 atoms, 6 k-points, spin-polarised): 28 s to 5.3 min each on 4 vCPUs (Intel Xeon).", "PBEsol+U search for the lowest filling of the orbitals (14 atoms, 6 k-points, spin-polarised, light settings): 1.8 min on 4 vCPUs (Intel Xeon).", "Together these used 21 vCPU-hours."]}}